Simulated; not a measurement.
{"formula": "CuTeSe2", "space_group": "Cm", "property": "orbital make-up of the electronic states", "method": {"name": "r²SCAN+rVV10, with Löwdin's projections of the states", "program": "our DFT code", "known_error": "In our tests on 61 crystals, our DFT code and VASP agreed within 0.05 eV on a centre and 1 point on a share nine times in ten, but another choice of orbitals often changes a share by 10 to 60% of itself, and typically moves a centre by 0.1 eV, or by 0.3 for an early metal's d and 0.7 for a metal's p."}, "notes": ["Our DFT code projects the states on free atoms' orbitals, made orthogonal by Löwdin's method, and our own script averages over energy, so counts and shares are approximate.", "A shell's centre is the mean energy of the middle 80% of its filled states, over all its element's atoms, and its marks are the means around their 10% and 90% points. Its count includes its share of the bonds, so a formally empty shell has one too.", "Energies are from the Fermi level, and states are counted down to −12 eV, or −17 for Te 5s, Te 5p and Se 4p. A shell may have gaps between its marks, so its centre is a mean and needn't be a level. Weight in a distant band can pull a mark far out, and the centre too.", "Densities of states are of both spins, and are converged to about 5%, except beside narrow peaks and in dips. Those at the Fermi level are averaged over about 0.1 eV, so beside a steep edge they take in its tail.", "The rest of the states lies in shells that aren't named, such as most elements' outer s, or in no orbital, as between the atoms. Most metals' empty p shells aren't projected on, so their neighbours' counts and shares take in part of that weight.", "These states are calculated without spin–orbit coupling, which would split Se 4p and Te 5p."], "caution": "The crystal's structure or ground state is in some doubt; see the notes after the results.", "structure": {"cell": {"a": 14.768, "b": 3.71, "c": 9.081, "beta": 125.97}, "sites": [["Cu", "2a", 0, 0, 0], ["Cu", "2a", 0.2231, 0, 0.8501], ["Te", "2a", 0.4019, 0, 0.3222], ["Te", "2a", 0.7295, 0, 0.4702], ["Se", "2a", 0.1866, 0, 0.0709], ["Se", "2a", 0.4327, 0, 0.0685], ["Se", "2a", 0.6519, 0, 0.6542], ["Se", "2a", 0.9381, 0, 0.6951]], "relaxed_in": "r²SCAN+rVV10", "starting_structure": "a calculated one from the Alexandria database"}, "values": {"filled_shells": {"Cu 3d": {"electrons_per_atom": 9.7, "centre_eV": -2.34, "lower_mark_eV": -3.9, "upper_mark_eV": -1.0}, "Te 5s": {"electrons_per_atom": 1.9, "centre_eV": -11.54, "lower_mark_eV": -14.7, "upper_mark_eV": -6.5}, "Te 5p": {"electrons_per_atom": 3.7, "centre_eV": -3.52, "lower_mark_eV": null, "upper_mark_eV": -0.9}, "Se 4p": {"electrons_per_atom": 4.5, "centre_eV": -3.26, "lower_mark_eV": -5.9, "upper_mark_eV": -0.6}}, "states_at_the_fermi_level_per_eV_per_atom": 0.28, "mean_states_per_eV_per_atom_in_ranges_from_the_fermi_level": {"−1.5 to 0 eV": 0.82, "−0.3 to 0 eV": 0.41, "0 to 0.3 eV": 0.24, "0 to 1.5 eV": 0.31}, "shares_at_the_fermi_level_percent": {"Se 4p": 55, "Te 5p": 22, "Cu 3d": 19, "Te 5s": 1, "the rest": 4}, "states_at_the_fermi_level_per_eV_per_atom_of_its_element": {"Cu 3d": 0.21, "Te 5s": 0.007, "Te 5p": 0.25, "Se 4p": 0.31}}, "ground_state": {"method": "r²SCAN+rVV10", "program": "our DFT code", "energy_above_hull_meV_per_atom": 96, "magnetic_order": "none"}, "notes_on_the_results": {"notes": ["Part of Te 5p lies far down, among the s bands, which pull its lower mark down to −7.8 eV, so that isn't given as a value.", "Within 1.5 eV of the Fermi level the density of states, per eV and atom and averaged over about 0.1 eV, is highest (1.08) at −0.50 eV. Within 1.5 eV of the Fermi level it is lowest (0.16) at +0.45 eV.", "The remaining notes are on the crystal's structure and ground state.", "The crystal's relaxation began in space group P1 with 8 atoms in the primitive cell, and ended within 0.03 Å of the higher symmetry of space group Cm.", "Started from a learned potential's guess instead, DFT relaxes the crystal into another form, with space group Pm and 24.17 Å³ per atom, which is 16 meV per atom lower, and which the energy above the hull doesn't count."]}, "run_times": {"this_property": ["Our DFT code, r²SCAN+rVV10 single point with density of states (8 atoms, 250 k-points, 1,539-point k-mesh for the density of states): 1.7 min on 16 vCPUs (AMD EPYC)."]}}